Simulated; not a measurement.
{"reaction": "MnCp(CO)2(PH3) → MnCp(CO)2 + PH3", "what": "Loss of PH3 from dicarbonyl(cyclopentadienyl)(phosphine)manganese as a neutral molecule, in the gas", "ligands": {"Cp": "cyclopentadienyl", "CO": "carbonyl", "PH3": "phosphine"}, "about": "Each species is calculated as one uncharged molecule in vacuum, in its lowest form found, whatever its form in a real solid, liquid or vapour. Molecules are chosen to fill series, and some have never been made.", "series": ["Loss of L from MnCp(CO)2L as a neutral molecule, in the gas"], "method": {"program": "The DFT code, in Gaussian basis sets, with all electrons and scalar relativity (X2C).", "structures": "Shapes, conformers and spins were searched with the learned potential OrbMol-v2. The lowest few of each spin were then relaxed in PBE0-D3(BJ), which also gave the harmonic vibrations. That used x2c-TZVPPall on C and H, and the energies' basis on other atoms.", "energies": "Single points on those structures, each with a search for lower electronic states, in x2c-TZVPPall (quadruple zeta from K on) with added diffuse functions, and with no counterpoise correction. Open shells are unrestricted, and so is a singlet where that lowers it. Each species has the spin that is lowest in ωB97M-V, which is the main method. ωB97M(2) is a double hybrid. Its second-order term can fail badly for a partly filled d shell, above all in the first row.", "CCSD(T)": "On restricted Hartree–Fock orbitals, in x2c-TZVPPall, plus MP2's change on going to x2c-QZVPPall with added diffuse functions. Hf to Hg instead have cc-pwCVTZ-PP and cc-pwCVQZ-PP, with core potentials. The valence is correlated, with any shells just under it, and the rest is frozen. It isn't extrapolated to a complete basis.", "thermal_terms": "An ideal gas at 1 bar, of rigid rotors with PBE0-D3(BJ)'s unscaled harmonic vibrations. The entropy of modes under about 100 cm⁻¹ is damped by Grimme's formula. Only one conformer counts, so entropies and free energies of floppy molecules are rough. All the methods share these terms, and the spin–orbit shift.", "charges_and_bond_orders": "Intrinsic charges and spin populations come from the DFT code's own form of intrinsic atomic orbitals, and bond orders are Wiberg–Mayer indices in similar orbitals.", "spin_orbit_coupling": "Only degenerate radicals' first-order lowering is counted, from their PBE0 orbitals, or for a free atom from the DFT code's built-in PBE atom."}, "check_against_measurements": "On 25 measured binding enthalpies of neutral ligands (mostly CO on transition metals, and amines and ethers on group 13), ωB97M-V is off by a mean of 13 kJ/mol (12%), and misses the marks that were set beforehand. Its changes between like molecules are 52% off, and 23 of the 27 clear ones have the right sign. The other methods' mean errors are PBE0-D3(BJ) 14% (a miss), r²SCAN-D4 17% (a miss), ωB97M(2) 27% (a miss), CCSD(T) 9.9% on 18. CCSD(T)'s leaves out 2 cases with a free Cu atom or opposed spins, withheld by a rule made after this check showed that such values can be far off.", "check_of_the_search": "Of 139 random reactions that were searched again, with 2.5 times the effort and other random starts, 0 of 263 species and 2 of 32 saddles came out over 4 kJ/mol lower. The largest fall in a barrier was 41 kJ/mol (13%). The reaction enthalpies moved by a mean of 0.1 kJ/mol (0.04%). That leaves out 1 whose repeat hadn't ended.", "doubts": ["Some of these results are doubtful; see the notes after them."], "products_less_reactants": {"enthalpy_at_298_K_kJ_per_mol": {"ωB97M-V": 135.3, "PBE0-D3(BJ)": 145.0, "r²SCAN-D4": 170.1, "ωB97M(2)": 266.1, "CCSD(T)": 181.7}, "agreement": "The 5 values agree on its sign. They span 131 kJ/mol, or 97% of ωB97M-V's.", "its_parts_kJ_per_mol": {"ωB97M-V electronic energy": 147.8, "spin–orbit shift": 0.0, "PBE0-D3(BJ) zero-point energy": -17.0, "heating to 298 K": 4.5}, "PBE0-D3(BJ)_entropy_at_298_K_J_per_mol_K": 176, "ωB97M-V_Gibbs_energy_at_1_bar_kJ_per_mol": {"298 K": 83, "500 K": 47, "700 K": 12}, "D3(BJ)_dispersion's_part_of_PBE0's_value_kJ_per_mol": 19.1}, "the_broken_bond_in_PBE0-D3(BJ)": {"ligand": "PH3", "distances_Å": {"Mn–P": 2.171}, "bond_order": 0.64, "relaxed_force_constant_N_per_m": 190, "ligand's_intrinsic_charge_e": 0.22, "ligand's_Bader_charge_e": 0.11, "electronic_energy_to_part_the_unrelaxed_fragments_kJ_per_mol": 198, "their_relaxation_afterwards_kJ_per_mol": {"the rest": -39, "the ligand": -2}}, "ceilings_on_the_rate": {"method": "A rough ceiling, as no path was searched: the equilibrium constant, times the rate at which the two products would rejoin if every collision of hard spheres 5 Å across did so, and at most kT/h. A barrier to rejoining, a change of spin or the need to line up makes the real rate lower, perhaps by powers of ten. It's the forward rate alone, in the high-pressure limit, so a small molecule at a reactor's pressure can be far slower, and a surface far faster. The rates aren't checked against measurements, and an error of 10 kJ/mol changes one 8-fold at 300 °C. The methods share their entropies, whose error can be tenfold too, and isn't in the spread.", "200 °C": {"log10_of_the_rate_per_s": {"ωB97M-V": 4.2, "PBE0-D3(BJ)": 3.1, "r²SCAN-D4": 0.3, "ωB97M(2)": -10.3, "CCSD(T)": -1.0}, "spread_across_methods_in_powers_of_ten": 14.4, "in_ωB97M-V": {"set_by": "the products' parting", "ΔH_kJ_per_mol": 135, "log10_of_the_prefactor_of_exp(−ΔH/RT)_per_s": 19.0}}, "300 °C": {"log10_of_the_rate_per_s": {"ωB97M-V": 6.7, "PBE0-D3(BJ)": 5.8, "r²SCAN-D4": 3.6, "ωB97M(2)": -5.2, "CCSD(T)": 2.5}, "spread_across_methods_in_powers_of_ten": 11.9, "in_ωB97M-V": {"set_by": "the products' parting", "ΔH_kJ_per_mol": 134, "log10_of_the_prefactor_of_exp(−ΔH/RT)_per_s": 18.9}}, "400 °C": {"log10_of_the_rate_per_s": {"ωB97M-V": 8.5, "PBE0-D3(BJ)": 7.8, "r²SCAN-D4": 5.8, "ωB97M(2)": -1.6, "CCSD(T)": 4.9}, "spread_across_methods_in_powers_of_ten": 10.1, "in_ωB97M-V": {"set_by": "the products' parting", "ΔH_kJ_per_mol": 133, "log10_of_the_prefactor_of_exp(−ΔH/RT)_per_s": 18.8}}}, "species": [{"species": "MnCp(CO)2(PH3)", "name": "dicarbonyl(cyclopentadienyl)(phosphine)manganese", "formula": "C7H8MnO2P", "spin": "singlet", "spins_tried": ["singlet", "triplet", "quintet"], "starts_relaxed": {"by the learned potential": 38, "by DFT, until clearly higher": 3}, "in_PBE0-D3(BJ)": {"bonds_to_the_centre": [{"ligand": "Cp", "count": 1, "binds": "by 5 of its 5 possible donor atoms", "distances_Å": {"Mn–C": [2.115, 2.116, 2.132, 2.132, 2.134]}, "sum_of_those_bonds'_orders": 1.3, "ligand's_intrinsic_charge_e": -0.33}, {"ligand": "CO", "count": 2, "distances_Å": {"Mn–C": 1.764}, "bond_order": 1.08, "relaxed_force_constant_N_per_m": 350, "ligand's_intrinsic_charge_e": -0.18}, {"ligand": "PH3", "count": 1, "distances_Å": {"Mn–P": 2.171}, "bond_order": 0.64, "relaxed_force_constant_N_per_m": 190, "ligand's_intrinsic_charge_e": 0.22}], "angles_degrees": {"C–Mn–C": [92], "C–Mn–Cp": [124], "C–Mn–P": [91, 92], "Cp–Mn–P": [124]}, "centre's_charge_e": {"intrinsic": 0.46, "Bader": 0.82}, "dipole_moment_D": 3.38, "highest_filled_level_eV": -6.19, "orbital_gap_eV": 5.61, "zero_point_energy_kJ_per_mol": 345.7, "entropy_at_298_K_J_per_mol_K": 445, "strongest_harmonic_infrared_bands_[cm⁻¹,km/mol]": [[697, 84], [1060, 170], [2022, 1042], [2069, 908], [2409, 90]], "atoms_Å": "Mn 0.000 0.000 0.000; C -0.418 -1.874 0.931; C -1.032 -0.838 1.667; C -1.950 -0.175 0.803; C -1.898 -0.814 -0.456; C -0.950 -1.869 -0.385; H 0.323 -2.560 1.311; H -0.836 -0.588 2.698; H -2.575 0.664 1.063; H -2.472 -0.540 -1.326; H -0.689 -2.546 -1.182; C 0.337 1.536 0.800; O 0.515 2.533 1.346; C 0.086 0.737 -1.600; O 0.104 1.208 -2.650; P 2.109 -0.508 -0.071; H 2.535 -1.651 -0.791; H 3.049 0.395 -0.616; H 2.828 -0.797 1.116"}}, {"species": "MnCp(CO)2", "name": "dicarbonyl(cyclopentadienyl)manganese", "formula": "C7H5MnO2", "spin": "triplet", "⟨S²⟩_in_ωB97M-V": 2.038, "spins_tried": ["singlet", "triplet", "quintet"], "electronic_energies_of_other_low_spins_over_this_one_kJ_per_mol": {"broken-symmetry singlet (a mixture of spins, with ⟨S²⟩ = 0.27 in ωB97M-V)": {"ωB97M-V": 22.6, "PBE0-D3(BJ)": 28.7, "r²SCAN-D4": 14.8, "ωB97M(2)": -17.4}}, "starts_relaxed": {"by the learned potential": 78, "by DFT, until clearly higher": 3}, "in_PBE0-D3(BJ)": {"bonds_to_the_centre": [{"ligand": "Cp", "count": 1, "binds": "by 5 of its 5 possible donor atoms", "distances_Å": {"Mn–C": [2.129, 2.13, 2.175, 2.175, 2.177]}, "sum_of_those_bonds'_orders": 1.15, "ligand's_intrinsic_charge_e": -0.43}, {"ligand": "CO", "count": 1, "distances_Å": {"Mn–C": 1.814}, "bond_order": 0.99, "relaxed_force_constant_N_per_m": 247, "ligand's_intrinsic_charge_e": -0.15}, {"ligand": "CO", "count": 1, "distances_Å": {"Mn–C": 1.826}, "bond_order": 0.97, "relaxed_force_constant_N_per_m": 238, "ligand's_intrinsic_charge_e": -0.15}], "angles_degrees": {"C–Mn–C": [102], "C–Mn–Cp": [128, 129]}, "centre's_charge_e": {"intrinsic": 0.73, "Bader": 0.96}, "centre's_intrinsic_spin_population": 1.99, "dipole_moment_D": 2.12, "highest_filled_level_eV": -5.94, "orbital_gap_eV": 3.37, "zero_point_energy_kJ_per_mol": 265.8, "entropy_at_298_K_J_per_mol_K": 411, "strongest_harmonic_infrared_bands_[cm⁻¹,km/mol]": [[560, 95], [634, 60], [828, 60], [2018, 1912], [2112, 825]], "atoms_Å": "Mn 0.000 0.000 0.000; C -0.687 -1.581 1.326; C 0.251 -2.077 0.394; C 1.490 -1.394 0.613; C 1.300 -0.486 1.677; C -0.050 -0.577 2.096; H -1.722 -1.875 1.408; H 0.080 -2.856 -0.333; H 2.410 -1.571 0.079; H 2.036 0.197 2.072; H -0.509 0.004 2.881; C 0.334 -0.009 -1.783; O 0.580 -0.080 -2.898; C -0.917 1.564 0.215; O -1.496 2.531 0.409"}}, {"species": "PH3", "name": "phosphine", "formula": "H3P", "smiles": "P", "spin": "singlet"}], "notes_on_the_results": {"doubts": ["ωB97M-V's reaction energy is 46 kJ/mol below CCSD(T)'s 194 (both electronic), so the main value is unsure.", "The reaction energy by ωB97M(2) lies 96 kJ/mol outside the range of ωB97M-V, PBE0-D3(BJ) and r²SCAN-D4. Either side may be wrong, as where one determinant describes a species badly.", "The methods disagree on the spin of MnCp(CO)2: the broken-symmetry singlet (a mixture of spins, with ⟨S²⟩ = 0.27 in ωB97M-V) is lower in ωB97M(2). Every value is for the triplet."]}, "run_times": ["search over shapes, conformers and spins, with the learned potential OrbMol-v2, 3 runs (4 to 19 atoms): 8 to 257 s each on 4 vCPUs (AMD EPYC).", "PBE0-D3(BJ) relaxations and vibrations, in the DFT code, 2 runs (15 to 19 atoms): 887 to 1,215 s each on 8 vCPUs (AMD EPYC).", "single points in four functionals, with PBE0's charges and bond orders, in the DFT code, 3 runs (15 to 19 atoms): 337 to 667 s each on 8 vCPUs (AMD EPYC).", "PBE0-D3(BJ) relaxations and vibrations, in the DFT code (4 atoms): 8 s on 4 vCPUs (AMD EPYC).", "single points in four functionals, with PBE0's charges and bond orders, in the DFT code (4 atoms): 8 s on 4 vCPUs (AMD EPYC).", "CCSD(T) in a triple-zeta basis, and MP2 in a quadruple-zeta one, in the DFT code, 2 runs (15 to 19 atoms): 33 to 142 s each on one H200.", "CCSD(T) in a triple-zeta basis, and MP2 in a quadruple-zeta one, in the DFT code (4 atoms): 4 s on 4 vCPUs (AMD EPYC).", "PBE0-D3(BJ) single points of the two unrelaxed fragments, in the DFT code (15 atoms): 17 s on 8 vCPUs (AMD EPYC)."]}